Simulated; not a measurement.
{"formula": "Sn2(SO4)3", "space_group": "P-1", "property": "point defect", "of": {"defect": "C on O's site", "site": ["O", "2i", 0.3105, 0.7709, 0.0259]}, "method": {"name": "r²SCAN+rVV10 supercell at one k-point, searched from several starting structures in PBEsol, corrected for its size, and set against HSE06's band edges", "program": "VASP 6.6.1, with our DFT code for the band edges and the permittivity, and pydefect 0.10.1 for the correction", "known_error": "Twenty-four acceptors' levels were 0.26 eV from measured ones on average, and mostly too deep, and localised holes were up to 0.8 eV too deep; formation energies were 0.5 eV off for Schottky and Frenkel pairs, nearly all in halides, and a like calculation of neutral oxygen vacancies was 0.8 eV off."}, "notes": ["O₂ is taken as no richer than at 1000 K and 1 bar, and all else is at 0 K.", "The remaining notes are on the crystal's structure and ground state.", "The gap in r²SCAN+rVV10 is typically 20 to 30% too narrow, by our tests."], "caution": "Some of these results are doubtful; see the notes after them.", "values": {"host_band_gap_eV": 4.62, "stable_charges": [0, -1, -2], "further_charges_may_be_stable": true, "transition_levels": [{"charges": "0/-1", "above_valence_band_eV": null, "below_conduction_band_eV": null}, {"charges": "-1/-2", "above_valence_band_eV": 2.65, "below_conduction_band_eV": 1.97, "kind": "hole localised at the defect"}], "formation_energy_with_fermi_level_at_valence_band_top_eV": {"0": 4.64, "-1": 6.9, "-2": 9.55}, "formation_energy_with_fermi_level_in_mid_gap_eV": 4.59, "growth_for_these_energies": {"favours_the_defect": "most", "chemical_potentials_from_elements_at_0_K_eV": {"C": -0.59, "O": -1.78}, "in_equilibrium_with": ["the phases into which the crystal would decompose, in its place", "elemental S", "solid SnO₂ from the Materials Project", "solid Sn(SO₄)₂ from the Materials Project", "solid CO₂ from the Materials Project"]}, "unpaired_electrons": {"0": 0, "-1": 1, "-2": 0}}, "structure": {"cell": {"a": 4.828, "b": 8.041, "c": 12.093, "alpha": 88.97, "beta": 86.57, "gamma": 73.51}, "sites": [["Sn", "1a", 0, 0, 0], ["Sn", "1b", 0, 0, 0.5], ["Sn", "2i", 0.2069, 0.4897, 0.2432], ["S", "2i", 0.1391, 0.8409, 0.7505], ["S", "2i", 0.3719, 0.289, 0.513], ["S", "2i", 0.3667, 0.2824, 0.9563], ["O", "2i", 0.0395, 0.6986, 0.7107], ["O", "2i", 0.0642, 0.0672, 0.157], ["O", "2i", 0.1186, 0.9751, 0.6612], ["O", "2i", 0.1901, 0.3638, 0.6081], ["O", "2i", 0.2048, 0.3621, 0.0552], ["O", "2i", 0.2842, 0.1395, 0.4661], ["O", "2i", 0.2966, 0.114, 0.9317], ["O", "2i", 0.3105, 0.7709, 0.0259], ["O", "2i", 0.3234, 0.7882, 0.4485], ["O", "2i", 0.3208, 0.3906, 0.8582], ["O", "2i", 0.3857, 0.4062, 0.4214], ["O", "2i", 0.4337, 0.7841, 0.7851]], "relaxed_in": "r²SCAN+rVV10", "starting_structure": "a calculated one from the Open Quantum Materials Database"}, "ground_state": {"method": "r²SCAN+rVV10", "program": "our DFT code", "energy_above_hull_meV_per_atom": 5, "magnetic_order": "none"}, "notes_on_the_results": {"notes": ["Charges from +2 to −2 were calculated, in a supercell of 102 atoms whose images lie 10.5 Å apart. There, at one mean-value k-point, away from Γ, VASP relaxed 19 defect structures with PBEsol, and then, with r²SCAN+rVV10, the best at each charge that the defect held. A relaxation stops, often at its first step in the second functional, once it is predicted to gain under 4 meV more in the first or 8 meV in the second, and that gain is counted. One that runs out of steps may have up to 50 meV left. The size correction (after Kumagai and Oba) uses a static permittivity of 7 to 23 by axis. Of three sites it is on the one that is lowest at a charge of −2, by 0.15 and 1.11 eV in PBEsol. Its other charges were started only there, and on another site its levels may differ. Of the twelve sites that O has, only three were calculated.", "Aligned by the mean electrostatic potential, HSE06's valence-band top lies 0.52 eV below r²SCAN+rVV10's, and its conduction-band bottom 0.38 eV above r²SCAN+rVV10's, whose gap is 3.72 eV with the supercell's settings. These values leave out spin–orbit coupling, which hardly changes the ground state's gap. Unless it is said below, a deep level stays put while those edges move, so its depth changes by that edge's shift.", "The level (0/−1) isn't settled, since if the localised hole comes out too deep, it comes out too near the valence band. The crossing (0/−2) doesn't depend on that, and lies 2.45 eV above the valence-band top. At the level (−1/−2) the hole is localised on a single Sn (one with 4 O neighbours). Its energy is taken from the orbital that it empties, in the distorted cell with that orbital filled, since r²SCAN would spread it out, and moves with the valence-band top from r²SCAN to HSE06. In our tests holes that spread this far over their neighbours came out 0.2 to 0.3 eV too deep in a cell of the usual size.", "At a charge of −2, it has 1 O at 1.20 Å, where O had 1 S at 1.52 Å (of which 1 S is now 1.91 Å away), and 2 O atoms have moved 2.1 to 2.2 Å off their sites. At a charge of 0, it has 1 O at 1.20 Å, where O had 1 S at 1.52 Å (of which 1 S is now 1.83 Å away), and one O atom has moved 2.0 Å towards the defect's site. At a charge of +1, with one unpaired electron and 62% of the atoms' spin on one S and two O, it has 1 O at 1.18 Å, where O had 1 S at 1.52 Å (of which 1 S is now 1.94 Å away), and one O atom has moved 2.0 Å towards the defect's site. At a charge of +2, it has 1 O at 1.14 Å, where O had 1 S at 1.52 Å (of which 1 S is now 2.38 Å away), and lies 0.4 Å off the site, and one O atom has moved 2.1 Å off its site. At a charge of −1 the defect has the localised hole. 43% of its orbital is on one Sn, with 10% on one S and 13% in all on two O nearby. The Sn's 4 bonds to O, of 2.29 to 2.54 Å, change by between −0.23 and +0.50 Å. The Sn moves 0.37 Å relative to those neighbours.", "These energies put the crystal 5 meV per atom above its competing phases of other formulas, which is within the functional's error, so it is taken as level with them, which narrows the chemical potentials' range or fixes them.", "The following capture's numbers are only for information, and aren't settled, since the carrier is loosely trapped, and in GaN such a one's emission came out 0.8 eV too low. At a charge of −1 the defect can capture an electron from the conduction-band bottom, which frees 1.97 eV. The atoms then move, by 8.1 amu^½ Å in mass-weighted distance, and give 1.58 eV to phonons, so the emission peaks at 0.39 eV. Of that relaxation, 0.58 eV is the correction for the cell's size, mostly for the ions' polarisation beyond it. The motion and its forces are only those within the cell. By the forces that set off that motion, the phonons' mean energy is 63 meV, and so the Huang–Rhys factor is 25. That makes the band 0.74 eV wide at half its height in the cold, and 0.81 eV at 300 K. The two states' parabolas cross 0.02 eV up, which is the classical barrier to capture without light. Any error in HSE06's gap passes into these energies.", "At a charge of +1, but for the move of the valence-band top to HSE06's, holes are bound hardly more deeply than in the perfect crystal, if at all, and may lie on the host. So that charge isn't counted. By this method a hole also traps itself in the perfect crystal, by 1.07 eV, so no more than the rest of its depth binds it to the defect. Whether a charge more positive than 0 is stable isn't known, since that turns on an energy that this method can't give.", "These numbers aren't settled, and are only for information. With the Fermi level at the valence-band top, the formation energy came out at 2.12 eV at a charge of +2 and 3.22 eV at +1. Counted from the valence-band top, the runs put the level (+2/+1) at 1.10 eV, the level (+1/0) at 1.42 eV and the level (0/−1) at 2.25 eV.", "The charge −1 is stable by only 0.20 eV, which is within this method's error, so it may not be stable at all. Only the nearest neighbours are listed, so longer bonds may be left out. HSE06 often makes so wide a gap too narrow, by a few tenths of an eV or, in the widest, by over 2 eV, so levels may lie further from one edge or both than is given, and one just inside the true gap may be missed. The edges' error also passes into the formation energies of charged states, and of those with a shallow or localised carrier."]}, "run_times": {"this_property": ["Our DFT code, r²SCAN single point, 2 runs (34 atoms): 9 s (24 k-points) and 26 s (96 k-points) on 16 vCPUs (AMD EPYC).", "Our DFT code, r²SCAN single point with band energies, 4 runs (34 atoms): from 18 s (48 k-points, bands at 4 k-points) to 66 s (24 k-points, bands at 74 k-points) on 16 vCPUs (AMD EPYC), summing to 2.2 min.", "Our DFT code, HSE06 single point with band energies (34 atoms, 16 k-points, bands at 5 k-points): 4.7 min on 16 vCPUs (AMD EPYC).", "Our DFT code, r²SCAN DFPT Γ-point phonons, permittivity and Born charges with their ground state (34 atoms, 24 k-points, further k-points of its own for the field's response): 2.3 min on 16 vCPUs (AMD EPYC).", "pydefect, finite-size charge corrections, 34 runs: 2 to 6 s each on 4 vCPUs, summing to 2.0 min.", "Its runs, timed or not, include those on the perfect crystal, and any on an element, but not those behind its hull of competing phases."]}}